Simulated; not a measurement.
{"formula": "Cu2SiS3", "space_group": "Cmc2_1", "property": "pair of antisites", "of": {"defect": "Cu and Si on each other's sites", "charge": 0}, "method": {"name": "r²SCAN supercell, relaxed in a fixed cell", "program": "dft", "known_error": "It wasn't checked against measurement; in seven tests a larger cell changed it by up to 0.34 eV, and may change it by more where the two atoms aren't neighbours or leave their sites."}, "notes": ["Two nearby atoms of unlike elements, from among Cu and Si, were exchanged in a supercell of 72 atoms that repeats every 10.9 Å, and all atoms were relaxed in the fixed cell.", "Only the neutral defect was calculated, though in a crystal with a gap a charged one may cost less.", "The remaining notes are on the crystal's structure and ground state.", "r²SCAN puts Cu's and Ag's filled d levels too high, so such a compound's gap is typically 0.6 to 1.1 eV too narrow, and can close."], "values": {"energy_to_exchange_two_nearby_atoms_eV": 2.43}, "structure": {"cell": {"a": 10.912, "b": 6.351, "c": 6.043}, "sites": [["Cu", "8b", 0.1614, 0.1638, 0], ["Si", "4a", 0, 0.3309, 0.471], ["S", "4a", 0, 0.3448, 0.8429], ["S", "8b", 0.1616, 0.177, 0.375]], "relaxed_in": "r²SCAN", "starting_structure": "a calculated one from the Materials Project"}, "ground_state": {"method": "r²SCAN", "program": "dft", "energy_above_hull_meV_per_atom": 8, "magnetic_order": "none"}, "notes_on_the_results": {"notes": ["The cheapest pair is Cu–Si (3.70 Å), whose exchange takes 2.43 eV.", "The mean distance to the atoms that were nearest to each site goes from 2.29 to 2.20 Å with Si on Cu's site (4 S, which end at 2.07 to 2.27 Å) and from 2.16 to 2.25 Å with Cu on Si's site (4 S).", "The crystal's gap in r²SCAN is 1.54 eV, and the swap leaves 4.0 empty states in it, about 1.2 eV above the valence band. Its filled levels lie up to about 0.3 eV above the valence band.", "A learned potential (PET-OMat) gave DFT its first guesses, and found no other low minimum by pushing the atoms around this pair, leaving aside any in which it goes back. Also relaxed: Cu–Si (3.61 Å), 0.01 eV higher; Cu–Si (3.51 Å), 0.03 eV higher; Cu–Si (3.66 Å), 0.65 eV higher; Cu–Si (3.80 Å), 1.05 eV higher."]}, "run_times": {"this_property": ["The learned potential PET-OMat, relaxations of a supercell with an antisite pair (72 atoms, 5 defect positions): 38 s on 16 vCPUs (AMD EPYC).", "r²SCAN relaxation in a fixed cell, 6 runs (72 atoms, 6 k-points): from 26 s (5 steps) to 64 s (9 steps) on 16 vCPUs, summing to 3.8 min.", "r²SCAN single point, 13 runs (72 atoms): from 31 s (6 k-points, spin-polarised) to 75 s (3×3×3 k-mesh) on 16 vCPUs, summing to 10 min.", "r²SCAN single point, 2 runs (12 atoms): 9 s (36 k-points) and 18 s (162 k-points) on 4 vCPUs (AMD EPYC).", "Together these used 3.9 vCPU-hours.", "Its runs, timed or not, include those on the perfect crystal."]}}